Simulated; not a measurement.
{"material": "amorphous B₂Ba₂O₅ on 4H-SiC", "family": "amorphous insulators on GaN and silicon carbide", "design": {"channel": "4H-SiC", "host": "B", "guest": "Ba", "share": 0.5, "nitrogen": 0}, "what": "one periodic stack of amorphous B₂Ba₂O₅ and 4H-SiC(0001), with two interfaces", "formula": "Ba22B22C120H24O67Si120", "method": "Quenched from the melt with the learned potential PET-MAD, and partly relaxed in r²SCAN with the channel's inner planes held. The barriers use this stack's line-up, HSE06 edges for the channel, and dielectric-dependent PBE0 edges for the vibrating glass. The channel is two mirrored halves, whose backs are capped with hydrogen and face each other across a gap.", "check_against_measurements": {"summary": "Barriers for holes were compared with 18 photoemission values from three groups, mostly of simple oxides on GaN. A change of insulator within one group's values was 0.63 eV off, against 1.03 eV for predicting no change, but among the metal oxides alone it was hardly better than predicting no change. Barriers for electrons failed the same check (1.6 eV off, no better than no change), and oxynitrides, the interface's own dipole and the other properties are unchecked.", "properties": {"barrier for holes": {"bar": "missed, with an error in a change of 0.63 eV, where 0.5 was allowed and predicting no change gives 1.03", "least_change_taken_as_resolved": "0.65 eV"}}, "failed": {"barrier for electrons": "an error in a change of 1.63 eV, against a bar of 0.50 and 1.60 for predicting no change"}}, "known_limit": "Against 12 measured cases on GaN and SiC, ten of this method's conduction edges were within about 0.8 eV, as often high as low. MgO's was about 3 eV too low, and that of an oxide of Al and Ti 1.5 eV too high. So a change in the barrier for electrons between insulators was no better than predicting none.", "caveats": ["By our own rule, a cell is partly crystallised if its cations' strongest Bragg peak is over half a perfect crystal's. Glassy ones have 0.15 to 0.4 of it, and some lie between.", "The hybrid's gaps of these glasses can miss those of real films by about 2 eV either way. Silica's is 9.9 eV against a measured 8.9 (Afanas'ev and Stesmans, 2000), and MgO's barriers on GaN are 2.3 eV for holes and 0.1 for electrons, against a measured 1.2 and 2.8 (Supardan and colleagues, 2019)."], "quench_ps": 13.8, "partly_crystallised": false, "strongest_bragg_peak_of_the_cations": 0.229, "barriers_ev": {"electrons": -0.127, "holes": 2.943}, "r2scan_gap_at_one_k_point_ev": 1.93, "largest_force_left_ev_angstrom": 0.305, "structure_from_learned_potential": {"lattice_angstrom": [[9.228, 5.328, 0.0], [-9.228, 5.328, 0.0], [0.0, 0.0, 49.877]], "sites_fractional": [["Si", 0.0031, 0.5027, 0.5487], ["Si", 0.1605, 0.8354, 0.5493], ["Si", 0.9973, 0.9957, 0.5488], ["Si", 0.1647, 0.3407, 0.5483], ["Si", 0.3273, 0.6639, 0.5492], ["Si", 0.3348, 0.1775, 0.5507], ["Si", 0.4968, 0.497, 0.5485], ["Si", 0.6626, 0.8365, 0.549], ["Si", 0.5011, 0.9991, 0.5499], ["Si", 0.6661, 0.3359, 0.5514], ["Si", 0.8383, 0.6724, 0.55], ["Si", 0.8352, 0.1702, 0.5518], ["C", 0.1665, 0.6717, 0.5363], ["C", 0.3333, 0.0049, 0.5394], ["C", 0.1642, 0.1692, 0.5379], ["C", 0.3338, 0.5021, 0.5359], ["C", 0.4953, 0.8315, 0.5365], ["C", 0.5006, 0.3346, 0.5363], ["C", 0.6663, 0.6681, 0.5385], ["C", 0.8321, 0.0012, 0.5375], ["C", 0.6666, 0.1676, 0.5381], ["C", 0.8344, 0.5031, 0.5379], ["C", 0.9987, 0.8342, 0.535], ["C", 0.9974, 0.3344, 0.536], ["Si", 0.1665, 0.6677, 0.4988], ["Si", 0.3337, 0.0014, 0.4998], ["Si", 0.1663, 0.1672, 0.4994], ["Si", 0.3334, 0.5004, 0.4985], ["Si", 0.4989, 0.8328, 0.4988], ["Si", 0.5001, 0.333, 0.4989], ["Si", 0.6668, 0.6669, 0.4994], ["Si", 0.8331, 0.0006, 0.4994], ["Si", 0.667, 0.1671, 0.4998], ["Si", 0.8335, 0.5005, 0.4996], ["Si", 0.9996, 0.8329, 0.4983], ["Si", 0.9989, 0.333, 0.4988], ["C", 0.1667, 0.5, 0.4864], ["C", 0.3333, 0.8333, 0.4864], ["C", 0.1667, 1.0, 0.4864], ["C", 0.3333, 0.3333, 0.4864], ["C", 0.5, 0.6667, 0.4864], ["C", 0.5, 0.1667, 0.4864], ["C", 0.6667, 0.5, 0.4864], ["C", 0.8333, 0.8333, 0.4864], ["C", 0.6667, 1.0, 0.4864], ["C", 0.8333, 0.3333, 0.4864], ["C", 0.0, 0.6667, 0.4864], ["C", 0.0, 0.1667, 0.4864], ["Si", 0.1667, 0.5, 0.4485], ["Si", 0.3333, 0.8333, 0.4485], ["Si", 0.1667, 1.0, 0.4485], ["Si", 0.3333, 0.3333, 0.4485], ["Si", 0.5, 0.6667, 0.4485], ["Si", 0.5, 0.1667, 0.4485], ["Si", 0.6667, 0.5, 0.4485], ["Si", 0.8333, 0.8333, 0.4485], ["Si", 0.6667, 1.0, 0.4485], ["Si", 0.8333, 0.3333, 0.4485], ["Si", 0.0, 0.6667, 0.4485], ["Si", 0.0, 0.1667, 0.4485], ["C", 0.1667, 0.6667, 0.4358], ["C", 0.3333, 0.0, 0.4358], ["C", 0.1667, 0.1667, 0.4358], ["C", 0.3333, 0.5, 0.4358], ["C", 0.5, 0.8333, 0.4358], ["C", 0.5, 0.3333, 0.4358], ["C", 0.6667, 0.6667, 0.4358], ["C", 0.8333, 0.0, 0.4358], ["C", 0.6667, 0.1667, 0.4358], ["C", 0.8333, 0.5, 0.4358], ["C", 0.0, 0.8333, 0.4358], ["C", 0.0, 0.3333, 0.4358], ["Si", 0.1667, 0.6667, 0.398], ["Si", 0.3333, 0.0, 0.398], ["Si", 0.1667, 0.1667, 0.398], ["Si", 0.3333, 0.5, 0.398], ["Si", 0.5, 0.8333, 0.398], ["Si", 0.5, 0.3333, 0.398], ["Si", 0.6667, 0.6667, 0.398], ["Si", 0.8333, 0.0, 0.398], ["Si", 0.6667, 0.1667, 0.398], ["Si", 0.8333, 0.5, 0.398], ["Si", 0.0, 0.8333, 0.398], ["Si", 0.0, 0.3333, 0.398], ["C", 1.0, 0.5, 0.3855], ["C", 0.1667, 0.8333, 0.3855], ["C", 0.0, 0.0, 0.3855], ["C", 0.1667, 0.3333, 0.3855], ["C", 0.3333, 0.6667, 0.3855], ["C", 0.3333, 0.1667, 0.3855], ["C", 0.5, 0.5, 0.3855], ["C", 0.6667, 0.8333, 0.3855], ["C", 0.5, 1.0, 0.3855], ["C", 0.6667, 0.3333, 0.3855], ["C", 0.8333, 0.6667, 0.3855], ["C", 0.8333, 0.1667, 0.3855], ["Si", 1.0, 0.5, 0.3475], ["Si", 0.1667, 0.8333, 0.3475], ["Si", 0.0, 0.0, 0.3475], ["Si", 0.1667, 0.3333, 0.3475], ["Si", 0.3333, 0.6667, 0.3475], ["Si", 0.3333, 0.1667, 0.3475], ["Si", 0.5, 0.5, 0.3475], ["Si", 0.6667, 0.8333, 0.3475], ["Si", 0.5, 1.0, 0.3475], ["Si", 0.6667, 0.3333, 0.3475], ["Si", 0.8333, 0.6667, 0.3475], ["Si", 0.8333, 0.1667, 0.3475], ["C", 0.1667, 0.6667, 0.3349], ["C", 0.3333, 0.0, 0.3349], ["C", 0.1667, 0.1667, 0.3349], ["C", 0.3333, 0.5, 0.3349], ["C", 0.5, 0.8333, 0.3349], ["C", 0.5, 0.3333, 0.3349], ["C", 0.6667, 0.6667, 0.3349], ["C", 0.8333, 0.0, 0.3349], ["C", 0.6667, 0.1667, 0.3349], ["C", 0.8333, 0.5, 0.3349], ["C", 0.0, 0.8333, 0.3349], ["C", 0.0, 0.3333, 0.3349], ["H", 0.1667, 0.6667, 0.3134], ["H", 0.3333, 0.0, 0.3134], ["H", 0.1667, 0.1667, 0.3134], ["H", 0.3333, 0.5, 0.3134], ["H", 0.5, 0.8333, 0.3134], ["H", 0.5, 0.3333, 0.3134], ["H", 0.6667, 0.6667, 0.3134], ["H", 0.8333, 0.0, 0.3134], ["H", 0.6667, 0.1667, 0.3134], ["H", 0.8333, 0.5, 0.3134], ["H", 0.0, 0.8333, 0.3134], ["H", 0.0, 0.3333, 0.3134], ["Si", 0.001, 0.4961, 0.9988], ["Si", 0.1668, 0.8328, 0.9985], ["Si", 0.0005, 0.0021, 0.9979], ["Si", 0.1628, 0.3356, 0.999], ["Si", 0.341, 0.68, 0.0001], ["Si", 0.3351, 0.1707, 0.0022], ["Si", 0.5027, 0.5056, 0.0001], ["Si", 0.6681, 0.8362, 0.9998], ["Si", 0.5018, 0.0005, 0.0015], ["Si", 0.6592, 0.3321, 0.9997], ["Si", 0.834, 0.6683, 0.9988], ["Si", 0.8381, 0.1716, 0.9997], ["C", 0.1663, 0.666, 0.0117], ["C", 0.3337, 0.0012, 0.0127], ["C", 0.1668, 0.1701, 0.0119], ["C", 0.3333, 0.5047, 0.0108], ["C", 0.5038, 0.8376, 0.0143], ["C", 0.5003, 0.3382, 0.0137], ["C", 0.6691, 0.6693, 0.0126], ["C", 0.8354, 0.0037, 0.012], ["C", 0.6685, 0.17, 0.0119], ["C", 0.8325, 0.4987, 0.0106], ["C", 0.0005, 0.8347, 0.0116], ["C", 0.0004, 0.3346, 0.0137], ["Si", 0.1663, 0.6663, 0.0499], ["Si", 0.3328, 0.9995, 0.0505], ["Si", 0.1659, 0.1671, 0.0501], ["Si", 0.333, 0.5008, 0.0498], ["Si", 0.5007, 0.8339, 0.0511], ["Si", 0.5004, 0.3346, 0.051], ["Si", 0.6675, 0.6673, 0.0503], ["Si", 0.8339, 0.0007, 0.05], ["Si", 0.6674, 0.1674, 0.0503], ["Si", 0.8333, 0.4998, 0.0497], ["Si", 0.9999, 0.8336, 0.0497], ["Si", 0.0002, 0.3335, 0.0507], ["C", 0.1667, 0.5, 0.063], ["C", 0.3333, 0.8333, 0.063], ["C", 0.1667, 1.0, 0.063], ["C", 0.3333, 0.3333, 0.063], ["C", 0.5, 0.6667, 0.063], ["C", 0.5, 0.1667, 0.063], ["C", 0.6667, 0.5, 0.063], ["C", 0.8333, 0.8333, 0.063], ["C", 0.6667, 1.0, 0.063], ["C", 0.8333, 0.3333, 0.063], ["C", 0.0, 0.6667, 0.063], ["C", 0.0, 0.1667, 0.063], ["Si", 0.1667, 0.5, 0.101], ["Si", 0.3333, 0.8333, 0.101], ["Si", 0.1667, 1.0, 0.101], ["Si", 0.3333, 0.3333, 0.101], ["Si", 0.5, 0.6667, 0.101], ["Si", 0.5, 0.1667, 0.101], ["Si", 0.6667, 0.5, 0.101], ["Si", 0.8333, 0.8333, 0.101], ["Si", 0.6667, 1.0, 0.101], ["Si", 0.8333, 0.3333, 0.101], ["Si", 0.0, 0.6667, 0.101], ["Si", 0.0, 0.1667, 0.101], ["C", 0.1667, 0.6667, 0.1136], ["C", 0.3333, 0.0, 0.1136], ["C", 0.1667, 0.1667, 0.1136], ["C", 0.3333, 0.5, 0.1136], ["C", 0.5, 0.8333, 0.1136], ["C", 0.5, 0.3333, 0.1136], ["C", 0.6667, 0.6667, 0.1136], ["C", 0.8333, 0.0, 0.1136], ["C", 0.6667, 0.1667, 0.1136], ["C", 0.8333, 0.5, 0.1136], ["C", 0.0, 0.8333, 0.1136], ["C", 0.0, 0.3333, 0.1136], ["Si", 0.1667, 0.6667, 0.1515], ["Si", 0.3333, 0.0, 0.1515], ["Si", 0.1667, 0.1667, 0.1515], ["Si", 0.3333, 0.5, 0.1515], ["Si", 0.5, 0.8333, 0.1515], ["Si", 0.5, 0.3333, 0.1515], ["Si", 0.6667, 0.6667, 0.1515], ["Si", 0.8333, 0.0, 0.1515], ["Si", 0.6667, 0.1667, 0.1515], ["Si", 0.8333, 0.5, 0.1515], ["Si", 0.0, 0.8333, 0.1515], ["Si", 0.0, 0.3333, 0.1515], ["C", 1.0, 0.5, 0.164], ["C", 0.1667, 0.8333, 0.164], ["C", 0.0, 0.0, 0.164], ["C", 0.1667, 0.3333, 0.164], ["C", 0.3333, 0.6667, 0.164], ["C", 0.3333, 0.1667, 0.164], ["C", 0.5, 0.5, 0.164], ["C", 0.6667, 0.8333, 0.164], ["C", 0.5, 1.0, 0.164], ["C", 0.6667, 0.3333, 0.164], ["C", 0.8333, 0.6667, 0.164], ["C", 0.8333, 0.1667, 0.164], ["Si", 1.0, 0.5, 0.2019], ["Si", 0.1667, 0.8333, 0.2019], ["Si", 0.0, 0.0, 0.2019], ["Si", 0.1667, 0.3333, 0.2019], ["Si", 0.3333, 0.6667, 0.2019], ["Si", 0.3333, 0.1667, 0.2019], ["Si", 0.5, 0.5, 0.2019], ["Si", 0.6667, 0.8333, 0.2019], ["Si", 0.5, 1.0, 0.2019], ["Si", 0.6667, 0.3333, 0.2019], ["Si", 0.8333, 0.6667, 0.2019], ["Si", 0.8333, 0.1667, 0.2019], ["C", 0.1667, 0.6667, 0.2146], ["C", 0.3333, 0.0, 0.2146], ["C", 0.1667, 0.1667, 0.2146], ["C", 0.3333, 0.5, 0.2146], ["C", 0.5, 0.8333, 0.2146], ["C", 0.5, 0.3333, 0.2146], ["C", 0.6667, 0.6667, 0.2146], ["C", 0.8333, 0.0, 0.2146], ["C", 0.6667, 0.1667, 0.2146], ["C", 0.8333, 0.5, 0.2146], ["C", 0.0, 0.8333, 0.2146], ["C", 0.0, 0.3333, 0.2146], ["H", 0.1667, 0.6667, 0.236], ["H", 0.3333, 0.0, 0.236], ["H", 0.1667, 0.1667, 0.236], ["H", 0.3333, 0.5, 0.236], ["H", 0.5, 0.8333, 0.236], ["H", 0.5, 0.3333, 0.236], ["H", 0.6667, 0.6667, 0.236], ["H", 0.8333, 0.0, 0.236], ["H", 0.6667, 0.1667, 0.236], ["H", 0.8333, 0.5, 0.236], ["H", 0.0, 0.8333, 0.236], ["H", 0.0, 0.3333, 0.236], ["O", 0.8635, 0.7033, 0.5828], ["O", 0.863, 0.1989, 0.9665], ["B", 0.9834, 0.2549, 0.6739], ["Ba", 0.1332, 0.6328, 0.7969], ["B", 0.4053, 0.3473, 0.597], ["O", 0.9323, 0.8839, 0.7731], ["Ba", 0.3383, 0.3868, 0.6732], ["O", 0.0034, 0.0078, 0.9658], ["Ba", 0.6796, 0.2039, 0.9214], ["B", 0.5276, 0.5529, 0.9417], ["B", 0.4794, 0.2562, 0.9545], ["B", 0.6901, 0.5203, 0.6791], ["O", 0.8516, 0.2092, 0.661], ["O", 0.1661, 0.0919, 0.7659], ["O", 0.8395, 0.5157, 0.7715], ["O", 0.0038, 0.8472, 0.6218], ["O", 0.6483, 0.2773, 0.7592], ["B", 0.0894, 0.9459, 0.7714], ["O", 0.1445, 0.8587, 0.7759], ["O", 0.1489, 0.4939, 0.6203], ["O", 0.9946, 0.3299, 0.9267], ["O", 0.4206, 0.529, 0.925], ["O", 0.1236, 0.393, 0.8852], ["O", 0.2937, 0.4111, 0.851], ["Ba", 0.2322, 0.5998, 0.9259], ["O", 0.4836, 0.4772, 0.5816], ["Ba", 0.6528, 0.6548, 0.6191], ["O", 0.5058, 0.5021, 0.9676], ["O", 0.5371, 0.8653, 0.6219], ["O", 0.3841, 0.7736, 0.827], ["O", 0.4713, 0.8692, 0.9275], ["O", 0.6168, 0.31, 0.9667], ["O", 0.7617, 0.6781, 0.6771], ["O", 0.3946, 0.3617, 0.6233], ["B", 0.9982, 0.2947, 0.8996], ["O", 0.2848, 0.1175, 0.6931], ["O", 0.5542, 0.7041, 0.6698], ["B", 0.6824, 0.7488, 0.6808], ["O", 0.6428, 0.8426, 0.5821], ["O", 0.8466, 0.1734, 0.5839], ["O", 0.8294, 0.6569, 0.9662], ["O", 0.0244, 0.4756, 0.7531], ["O", 0.6672, 0.3195, 0.8778], ["O", 0.9104, 0.7806, 0.9239], ["B", 0.9987, 0.3295, 0.957], ["O", 0.5044, 0.9706, 0.5828], ["Ba", 0.8022, 0.9533, 0.9302], ["Ba", 0.0363, 0.2329, 0.7407], ["O", 0.1748, 0.828, 0.9666], ["O", 0.3702, 0.7255, 0.9678], ["Ba", 0.583, 0.9714, 0.6681], ["O", 0.6642, 0.3449, 0.5832], ["Ba", 0.4915, 0.6026, 0.8062], ["O", 0.2688, 0.4144, 0.7784], ["Ba", 0.4043, 0.2538, 0.7401], ["O", 0.3059, 0.4701, 0.7317], ["O", 0.9972, 0.9684, 0.5813], ["B", 0.9999, 0.8397, 0.5937], ["O", 0.7696, 0.8833, 0.6943], ["O", 0.5059, 0.9914, 0.9685], ["Ba", 0.2102, 0.6429, 0.7148], ["O", 0.8895, 0.0797, 0.787], ["Ba", 0.5785, 0.991, 0.7625], ["B", 0.7054, 0.9301, 0.715], ["O", 0.3524, 0.1857, 0.9692], ["Ba", 0.138, 0.2132, 0.8108], ["B", 0.1658, 0.4055, 0.857], ["Ba", 0.8359, 0.3726, 0.6191], ["B", 0.467, 0.9086, 0.8248], ["B", 0.3081, 0.5157, 0.7577], ["O", 0.8836, 0.1798, 0.8885], ["O", 0.3375, 0.214, 0.5833], ["B", 0.8086, 0.6836, 0.9401], ["O", 0.7764, 0.0719, 0.7219], ["O", 0.1309, 0.8356, 0.5819], ["B", 0.1633, 0.4997, 0.5925], ["O", 0.4816, 0.0819, 0.7061], ["O", 0.0325, 0.5062, 0.581], ["Ba", 0.5021, 0.4153, 0.8875], ["O", 0.5524, 0.0408, 0.8203], ["O", 0.1698, 0.3729, 0.5806], ["O", 0.1317, 0.3351, 0.9663], ["O", 0.5774, 0.8282, 0.7243], ["Ba", 0.785, 0.2568, 0.8458], ["O", 0.3443, 0.6556, 0.7646], ["O", 0.9197, 0.5838, 0.7259], ["Ba", 0.0429, 0.9279, 0.6719], ["B", 0.3536, 0.0362, 0.6923], ["Ba", 0.1741, 0.984, 0.9336], ["B", 0.8388, 0.9364, 0.782], ["Ba", 0.2419, 0.7718, 0.6221], ["O", 0.695, 0.8322, 0.7829], ["B", 0.4577, 0.8621, 0.9541], ["O", 0.7267, 0.4534, 0.6607], ["O", 0.0619, 0.185, 0.6685], ["O", 0.2996, 0.6389, 0.5819], ["Ba", 0.7278, 0.6739, 0.7413], ["Ba", 0.0452, 0.1725, 0.6152], ["O", 0.659, 0.8329, 0.968], ["B", 0.6882, 0.4081, 0.7705], ["O", 0.2926, 0.9063, 0.6772], ["O", 0.0397, 0.369, 0.6921], ["O", 0.5979, 0.4597, 0.7003], ["O", 0.073, 0.4038, 0.8379], ["B", 0.5631, 0.896, 0.5959], ["O", 0.0006, 0.4648, 0.9659], ["O", 0.4664, 0.2494, 0.9278], ["B", 0.9295, 0.5243, 0.7493], ["O", 0.6658, 0.6112, 0.9298], ["O", 0.5945, 0.4552, 0.7776], ["Ba", 0.7615, 0.3145, 0.7036]]}, "structure_after_r2scan": {"lattice_angstrom": [[9.228, 5.328, 0.0], [-9.228, 5.328, 0.0], [0.0, 0.0, 49.877]], "sites_fractional": [["Si", 0.0025, 0.5008, 0.5487], ["Si", 0.1604, 0.8335, 0.5491], ["Si", 0.9969, 0.9939, 0.5487], ["Si", 0.1643, 0.3384, 0.5482], ["Si", 0.3268, 0.6618, 0.549], ["Si", 0.3342, 0.1737, 0.5502], ["Si", 0.4951, 0.4939, 0.5483], ["Si", 0.6627, 0.8345, 0.5487], ["Si", 0.5009, 0.9969, 0.5499], ["Si", 0.6661, 0.3345, 0.5515], ["Si", 0.8379, 0.6702, 0.5497], ["Si", 0.8352, 0.1681, 0.5518], ["C", 0.1659, 0.6698, 0.5364], ["C", 0.3334, 0.0023, 0.5394], ["C", 0.1638, 0.1672, 0.538], ["C", 0.3332, 0.5002, 0.5359], ["C", 0.4952, 0.8297, 0.5365], ["C", 0.5003, 0.3324, 0.5363], ["C", 0.6653, 0.6658, 0.5387], ["C", 0.832, 0.9994, 0.5376], ["C", 0.6663, 0.166, 0.5385], ["C", 0.834, 0.5011, 0.538], ["C", 0.9985, 0.8328, 0.535], ["C", 0.9972, 0.3328, 0.5361], ["Si", 0.1665, 0.6674, 0.4988], ["Si", 0.3338, 0.0008, 0.4997], ["Si", 0.166, 0.1669, 0.4993], ["Si", 0.3333, 0.5001, 0.4985], ["Si", 0.4987, 0.8324, 0.4988], ["Si", 0.5001, 0.3326, 0.4989], ["Si", 0.6666, 0.6664, 0.4994], ["Si", 0.8331, 0.0003, 0.4993], ["Si", 0.6669, 0.1668, 0.4999], ["Si", 0.8336, 0.5001, 0.4995], ["Si", 0.9995, 0.8327, 0.4982], ["Si", 0.9988, 0.3327, 0.4988], ["C", 0.1667, 0.5, 0.4864], ["C", 0.3333, 0.8333, 0.4864], ["C", 0.1667, 1.0, 0.4864], ["C", 0.3333, 0.3333, 0.4864], ["C", 0.5, 0.6667, 0.4864], ["C", 0.5, 0.1667, 0.4864], ["C", 0.6667, 0.5, 0.4864], ["C", 0.8333, 0.8333, 0.4864], ["C", 0.6667, 1.0, 0.4864], ["C", 0.8333, 0.3333, 0.4864], ["C", 0.0, 0.6667, 0.4864], ["C", 0.0, 0.1667, 0.4864], ["Si", 0.1667, 0.5, 0.4485], ["Si", 0.3333, 0.8333, 0.4485], ["Si", 0.1667, 1.0, 0.4485], ["Si", 0.3333, 0.3333, 0.4485], ["Si", 0.5, 0.6667, 0.4485], ["Si", 0.5, 0.1667, 0.4485], ["Si", 0.6667, 0.5, 0.4485], ["Si", 0.8333, 0.8333, 0.4485], ["Si", 0.6667, 1.0, 0.4485], ["Si", 0.8333, 0.3333, 0.4485], ["Si", 0.0, 0.6667, 0.4485], ["Si", 0.0, 0.1667, 0.4485], ["C", 0.1667, 0.6667, 0.4358], ["C", 0.3333, 0.0, 0.4358], ["C", 0.1667, 0.1667, 0.4358], ["C", 0.3333, 0.5, 0.4358], ["C", 0.5, 0.8333, 0.4358], ["C", 0.5, 0.3333, 0.4358], ["C", 0.6667, 0.6667, 0.4358], ["C", 0.8333, 0.0, 0.4358], ["C", 0.6667, 0.1667, 0.4358], ["C", 0.8333, 0.5, 0.4358], ["C", 0.0, 0.8333, 0.4358], ["C", 0.0, 0.3333, 0.4358], ["Si", 0.1667, 0.6667, 0.398], ["Si", 0.3333, 0.0, 0.398], ["Si", 0.1667, 0.1667, 0.398], ["Si", 0.3333, 0.5, 0.398], ["Si", 0.5, 0.8333, 0.398], ["Si", 0.5, 0.3333, 0.398], ["Si", 0.6667, 0.6667, 0.398], ["Si", 0.8333, 0.0, 0.398], ["Si", 0.6667, 0.1667, 0.398], ["Si", 0.8333, 0.5, 0.398], ["Si", 0.0, 0.8333, 0.398], ["Si", 0.0, 0.3333, 0.398], ["C", 1.0, 0.5, 0.3855], ["C", 0.1667, 0.8333, 0.3855], ["C", 0.0, 0.0, 0.3855], ["C", 0.1667, 0.3333, 0.3855], ["C", 0.3333, 0.6667, 0.3855], ["C", 0.3333, 0.1667, 0.3855], ["C", 0.5, 0.5, 0.3855], ["C", 0.6667, 0.8333, 0.3855], ["C", 0.5, 1.0, 0.3855], ["C", 0.6667, 0.3333, 0.3855], ["C", 0.8333, 0.6667, 0.3855], ["C", 0.8333, 0.1667, 0.3855], ["Si", 1.0, 0.5, 0.3475], ["Si", 0.1667, 0.8333, 0.3475], ["Si", 0.0, 0.0, 0.3475], ["Si", 0.1667, 0.3333, 0.3475], ["Si", 0.3333, 0.6667, 0.3475], ["Si", 0.3333, 0.1667, 0.3475], ["Si", 0.5, 0.5, 0.3475], ["Si", 0.6667, 0.8333, 0.3475], ["Si", 0.5, 1.0, 0.3475], ["Si", 0.6667, 0.3333, 0.3475], ["Si", 0.8333, 0.6667, 0.3475], ["Si", 0.8333, 0.1667, 0.3475], ["C", 0.1667, 0.6667, 0.3349], ["C", 0.3333, 0.0, 0.3349], ["C", 0.1667, 0.1667, 0.3349], ["C", 0.3333, 0.5, 0.3349], ["C", 0.5, 0.8333, 0.3349], ["C", 0.5, 0.3333, 0.3349], ["C", 0.6667, 0.6667, 0.3349], ["C", 0.8333, 0.0, 0.3349], ["C", 0.6667, 0.1667, 0.3349], ["C", 0.8333, 0.5, 0.3349], ["C", 0.0, 0.8333, 0.3349], ["C", 0.0, 0.3333, 0.3349], ["H", 0.1667, 0.6667, 0.3134], ["H", 0.3333, 0.0, 0.3134], ["H", 0.1667, 0.1667, 0.3134], ["H", 0.3333, 0.5, 0.3134], ["H", 0.5, 0.8333, 0.3134], ["H", 0.5, 0.3333, 0.3134], ["H", 0.6667, 0.6667, 0.3134], ["H", 0.8333, 0.0, 0.3134], ["H", 0.6667, 0.1667, 0.3134], ["H", 0.8333, 0.5, 0.3134], ["H", 0.0, 0.8333, 0.3134], ["H", 0.0, 0.3333, 0.3134], ["Si", 0.0004, 0.4944, 0.9989], ["Si", 0.1663, 0.8307, 0.9986], ["Si", 0.9995, 0.999, 0.9981], ["Si", 0.163, 0.3336, 0.9994], ["Si", 0.3394, 0.6758, 0.0007], ["Si", 0.3346, 0.1687, 0.0022], ["Si", 0.5022, 0.5034, 0.0002], ["Si", 0.6653, 0.8349, 0.0002], ["Si", 0.5005, 0.9975, 0.0015], ["Si", 0.6589, 0.3295, 0.0001], ["Si", 0.8338, 0.6663, 0.999], ["Si", 0.8374, 0.1693, 0.0001], ["C", 0.1656, 0.664, 0.0117], ["C", 0.3333, 0.9996, 0.0126], ["C", 0.1661, 0.1676, 0.0117], ["C", 0.3334, 0.5022, 0.0111], ["C", 0.5019, 0.8352, 0.0147], ["C", 0.4998, 0.3365, 0.0136], ["C", 0.6687, 0.6684, 0.0122], ["C", 0.8344, 0.0013, 0.0119], ["C", 0.6677, 0.1674, 0.0119], ["C", 0.832, 0.4969, 0.0105], ["C", 1.0, 0.8326, 0.0116], ["C", 0.0001, 0.3329, 0.0138], ["Si", 0.166, 0.6657, 0.05], ["Si", 0.3328, 0.9992, 0.0505], ["Si", 0.1658, 0.1666, 0.0501], ["Si", 0.333, 0.5003, 0.05], ["Si", 0.5003, 0.8335, 0.0513], ["Si", 0.5003, 0.3344, 0.051], ["Si", 0.6674, 0.6672, 0.0502], ["Si", 0.8337, 0.0002, 0.05], ["Si", 0.6672, 0.1667, 0.0503], ["Si", 0.8332, 0.4992, 0.0497], ["Si", 0.9998, 0.8332, 0.0497], ["Si", 0.0001, 0.3332, 0.0508], ["C", 0.1667, 0.5, 0.063], ["C", 0.3333, 0.8333, 0.063], ["C", 0.1667, 1.0, 0.063], ["C", 0.3333, 0.3333, 0.063], ["C", 0.5, 0.6667, 0.063], ["C", 0.5, 0.1667, 0.063], ["C", 0.6667, 0.5, 0.063], ["C", 0.8333, 0.8333, 0.063], ["C", 0.6667, 1.0, 0.063], ["C", 0.8333, 0.3333, 0.063], ["C", 0.0, 0.6667, 0.063], ["C", 0.0, 0.1667, 0.063], ["Si", 0.1667, 0.5, 0.101], ["Si", 0.3333, 0.8333, 0.101], ["Si", 0.1667, 1.0, 0.101], ["Si", 0.3333, 0.3333, 0.101], ["Si", 0.5, 0.6667, 0.101], ["Si", 0.5, 0.1667, 0.101], ["Si", 0.6667, 0.5, 0.101], ["Si", 0.8333, 0.8333, 0.101], ["Si", 0.6667, 1.0, 0.101], ["Si", 0.8333, 0.3333, 0.101], ["Si", 0.0, 0.6667, 0.101], ["Si", 0.0, 0.1667, 0.101], ["C", 0.1667, 0.6667, 0.1136], ["C", 0.3333, 0.0, 0.1136], ["C", 0.1667, 0.1667, 0.1136], ["C", 0.3333, 0.5, 0.1136], ["C", 0.5, 0.8333, 0.1136], ["C", 0.5, 0.3333, 0.1136], ["C", 0.6667, 0.6667, 0.1136], ["C", 0.8333, 0.0, 0.1136], ["C", 0.6667, 0.1667, 0.1136], ["C", 0.8333, 0.5, 0.1136], ["C", 0.0, 0.8333, 0.1136], ["C", 0.0, 0.3333, 0.1136], ["Si", 0.1667, 0.6667, 0.1515], ["Si", 0.3333, 0.0, 0.1515], ["Si", 0.1667, 0.1667, 0.1515], ["Si", 0.3333, 0.5, 0.1515], ["Si", 0.5, 0.8333, 0.1515], ["Si", 0.5, 0.3333, 0.1515], ["Si", 0.6667, 0.6667, 0.1515], ["Si", 0.8333, 0.0, 0.1515], ["Si", 0.6667, 0.1667, 0.1515], ["Si", 0.8333, 0.5, 0.1515], ["Si", 0.0, 0.8333, 0.1515], ["Si", 0.0, 0.3333, 0.1515], ["C", 1.0, 0.5, 0.164], ["C", 0.1667, 0.8333, 0.164], ["C", 0.0, 0.0, 0.164], ["C", 0.1667, 0.3333, 0.164], ["C", 0.3333, 0.6667, 0.164], ["C", 0.3333, 0.1667, 0.164], ["C", 0.5, 0.5, 0.164], ["C", 0.6667, 0.8333, 0.164], ["C", 0.5, 1.0, 0.164], ["C", 0.6667, 0.3333, 0.164], ["C", 0.8333, 0.6667, 0.164], ["C", 0.8333, 0.1667, 0.164], ["Si", 1.0, 0.5, 0.2019], ["Si", 0.1667, 0.8333, 0.2019], ["Si", 0.0, 0.0, 0.2019], ["Si", 0.1667, 0.3333, 0.2019], ["Si", 0.3333, 0.6667, 0.2019], ["Si", 0.3333, 0.1667, 0.2019], ["Si", 0.5, 0.5, 0.2019], ["Si", 0.6667, 0.8333, 0.2019], ["Si", 0.5, 1.0, 0.2019], ["Si", 0.6667, 0.3333, 0.2019], ["Si", 0.8333, 0.6667, 0.2019], ["Si", 0.8333, 0.1667, 0.2019], ["C", 0.1667, 0.6667, 0.2146], ["C", 0.3333, 0.0, 0.2146], ["C", 0.1667, 0.1667, 0.2146], ["C", 0.3333, 0.5, 0.2146], ["C", 0.5, 0.8333, 0.2146], ["C", 0.5, 0.3333, 0.2146], ["C", 0.6667, 0.6667, 0.2146], ["C", 0.8333, 0.0, 0.2146], ["C", 0.6667, 0.1667, 0.2146], ["C", 0.8333, 0.5, 0.2146], ["C", 0.0, 0.8333, 0.2146], ["C", 0.0, 0.3333, 0.2146], ["H", 0.1667, 0.6667, 0.236], ["H", 0.3333, 0.0, 0.236], ["H", 0.1667, 0.1667, 0.236], ["H", 0.3333, 0.5, 0.236], ["H", 0.5, 0.8333, 0.236], ["H", 0.5, 0.3333, 0.236], ["H", 0.6667, 0.6667, 0.236], ["H", 0.8333, 0.0, 0.236], ["H", 0.6667, 0.1667, 0.236], ["H", 0.8333, 0.5, 0.236], ["H", 0.0, 0.8333, 0.236], ["H", 0.0, 0.3333, 0.236], ["O", 0.8645, 0.7008, 0.5826], ["O", 0.8637, 0.1957, 0.9667], ["B", 0.9939, 0.2297, 0.6748], ["Ba", 0.1435, 0.5812, 0.8005], ["B", 0.4093, 0.339, 0.5966], ["O", 0.9427, 0.8326, 0.7828], ["Ba", 0.3646, 0.3497, 0.6735], ["O", 0.9996, 0.9995, 0.9657], ["Ba", 0.6785, 0.1801, 0.9248], ["B", 0.5293, 0.5421, 0.9413], ["B", 0.4796, 0.2457, 0.9547], ["B", 0.6981, 0.4922, 0.686], ["O", 0.8638, 0.1843, 0.6614], ["O", 0.1674, 0.0359, 0.7683], ["O", 0.8464, 0.4554, 0.776], ["O", 0.0025, 0.842, 0.6217], ["O", 0.6533, 0.2225, 0.7621], ["B", 0.0961, 0.8932, 0.776], ["O", 0.1509, 0.8046, 0.7788], ["O", 0.1478, 0.4898, 0.6204], ["O", 0.9978, 0.326, 0.9267], ["O", 0.4243, 0.5159, 0.9238], ["O", 0.1273, 0.366, 0.8858], ["O", 0.2872, 0.3573, 0.852], ["Ba", 0.2368, 0.5916, 0.9267], ["O", 0.4798, 0.4698, 0.5815], ["Ba", 0.6525, 0.6462, 0.617], ["O", 0.5065, 0.4993, 0.9675], ["O", 0.54, 0.8617, 0.622], ["O", 0.3946, 0.7142, 0.8316], ["O", 0.4912, 0.859, 0.9282], ["O", 0.6167, 0.3038, 0.9669], ["O", 0.7778, 0.65, 0.6892], ["O", 0.4057, 0.351, 0.6234], ["B", 0.0017, 0.2761, 0.9012], ["O", 0.2937, 0.0828, 0.6946], ["O", 0.5842, 0.6735, 0.6694], ["B", 0.7048, 0.7237, 0.6837], ["O", 0.6431, 0.8391, 0.5821], ["O", 0.8474, 0.1706, 0.5841], ["O", 0.8313, 0.655, 0.9664], ["O", 0.0331, 0.4196, 0.7573], ["O", 0.6676, 0.2897, 0.8781], ["O", 0.9158, 0.7603, 0.9227], ["B", 0.9993, 0.3263, 0.9576], ["O", 0.5034, 0.9662, 0.5831], ["Ba", 0.8012, 0.9319, 0.9303], ["Ba", 0.0473, 0.1888, 0.7406], ["O", 0.1739, 0.8257, 0.9666], ["O", 0.371, 0.7162, 0.9681], ["Ba", 0.5935, 0.9384, 0.6686], ["O", 0.6654, 0.3449, 0.5834], ["Ba", 0.4949, 0.5402, 0.8094], ["O", 0.2769, 0.3612, 0.7798], ["Ba", 0.4115, 0.2041, 0.7429], ["O", 0.3101, 0.4255, 0.7334], ["O", 0.9968, 0.9655, 0.5814], ["B", 0.9996, 0.8363, 0.5932], ["O", 0.7883, 0.8721, 0.692], ["O", 0.5075, 0.9834, 0.9684], ["Ba", 0.2024, 0.5912, 0.7165], ["O", 0.886, 0.0278, 0.7862], ["Ba", 0.5996, 0.9429, 0.7657], ["B", 0.7318, 0.9017, 0.7159], ["O", 0.3518, 0.1815, 0.9691], ["Ba", 0.1306, 0.162, 0.8125], ["B", 0.164, 0.3622, 0.8582], ["Ba", 0.8333, 0.3558, 0.6183], ["B", 0.4778, 0.8483, 0.8284], ["B", 0.3163, 0.4675, 0.7597], ["O", 0.8889, 0.1547, 0.891], ["O", 0.3379, 0.206, 0.5833], ["B", 0.8135, 0.6696, 0.9397], ["O", 0.7844, 0.0417, 0.7229], ["O", 0.1312, 0.8341, 0.5818], ["B", 0.1616, 0.4953, 0.5926], ["O", 0.483, 0.0352, 0.7076], ["O", 0.0311, 0.5028, 0.5813], ["Ba", 0.5113, 0.397, 0.8887], ["O", 0.5601, 0.9796, 0.8229], ["O", 0.1688, 0.3694, 0.5808], ["O", 0.133, 0.3336, 0.9666], ["O", 0.6239, 0.7866, 0.7282], ["Ba", 0.78, 0.2163, 0.8482], ["O", 0.3561, 0.6064, 0.7679], ["O", 0.9256, 0.5259, 0.7306], ["Ba", 0.0509, 0.9066, 0.6707], ["B", 0.3572, 0.9956, 0.6933], ["Ba", 0.1734, 0.9807, 0.9341], ["B", 0.8435, 0.8839, 0.7866], ["Ba", 0.2459, 0.7694, 0.6206], ["O", 0.7019, 0.7772, 0.7891], ["B", 0.4779, 0.8521, 0.9553], ["O", 0.7248, 0.4338, 0.6648], ["O", 0.0795, 0.1679, 0.6692], ["O", 0.2992, 0.6357, 0.5819], ["Ba", 0.7468, 0.6283, 0.7464], ["Ba", 0.0517, 0.1692, 0.6149], ["O", 0.6454, 0.8345, 0.9682], ["B", 0.6944, 0.3517, 0.774], ["O", 0.2947, 0.8704, 0.6774], ["O", 0.0415, 0.3366, 0.6946], ["O", 0.6062, 0.4191, 0.7067], ["O", 0.0725, 0.3578, 0.8384], ["B", 0.5645, 0.8928, 0.5957], ["O", 0.0007, 0.4615, 0.966], ["O", 0.4681, 0.2321, 0.9279], ["B", 0.9355, 0.4647, 0.7537], ["O", 0.669, 0.5984, 0.9295], ["O", 0.6022, 0.4006, 0.781], ["Ba", 0.7632, 0.272, 0.7047]]}, "definitions": "The barrier for holes is the channel's valence edge less the insulator's, and that for electrons is the insulator's conduction edge less the channel's. By our own rule, the glass's valence edge passes over one filled level for every 20 anions, which in oxides usually puts it 0.2 to 0.7 eV under the highest, and with nitrogen can put it further. Its conduction edge passes over up to as many empty levels that are spread over fewer than ten atoms.", "run_times": ["r²SCAN and HSE06 on the channel's crystal (8 atoms): 8 s on 16 vCPUs (Intel Xeon).", "melt, quench and vibrations of the glass with PET-MAD, 6 runs (108 atoms): 2,261 to 2,433 s each on 4 vCPUs (AMD EPYC).", "r²SCAN relaxation of the glass in the DFT code, 6 runs (108 atoms): 517 to 604 s each on 16 vCPUs (AMD EPYC).", "levels of the glass in the DFT code, once with HSE06 and twice with dielectric-dependent PBE0, 6 runs (108 atoms): 249 to 600 s each on 16 vCPUs (AMD EPYC, Intel Xeon).", "melt and quench of the insulator on the channel with PET-MAD, 10 runs (279 atoms): 724 to 1,791 s each on 16 vCPUs (AMD EPYC, Intel Xeon).", "r²SCAN relaxation of the stack in the DFT code, 10 runs (375 atoms): 254 to 774 s each on 16 vCPUs (AMD EPYC, Intel Xeon)."]}